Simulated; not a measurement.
{"formula": "AgCuCo2F8", "space_group": "Cmmm", "property": "electric field gradients and quadrupole couplings", "method": {"name": "r²SCAN+U (U = 2.3 eV on Co)", "program": "dft", "known_error": "In our tests on 74 crystals, none a known magnet or with a U, 83 quadrupole couplings lay typically 10% from the measured ones, but small ones can be far off, and in four salts with nearly degenerate d orbitals Fe's Mössbauer splittings were mostly 1.6 to 3 times too large."}, "notes": ["The gradients are for atoms at rest. Vzz is the tensor's principal value of largest size. A coupling is the size of eQVzz/h, for the isotope's tabulated quadrupole moment Q (Stone, IAEA, INDC(NDS)-0833, 2021). A site's number counts its element's sites in the structure's order.", "The gradients are those of the magnetic state, whose order, uneven filling of the orbitals or slight distortion can give a site a gradient or an asymmetry that the structure's symmetry forbids. Where it makes a site's atoms differ, the largest is given. An NQR line leaves out the hyperfine field of that order, which would split it.", "The remaining notes are on the crystal's structure and ground state.", "r²SCAN+U can choose the wrong magnetic order, or give one to a crystal that really has none."], "caution": "Some of these results are doubtful; see the notes after them.", "values": {"sites": {"Ag": {"Vzz_1e21_V_per_m2": 13.1, "asymmetry": 0.07}, "Cu": {"Vzz_1e21_V_per_m2": -15.6, "asymmetry": 0.05, "Vzz_axis": "along b (towards a neighbouring F)", "isotope": "63Cu", "quadrupole_coupling_size_MHz": 82.9, "highest_NQR_line_MHz": 41.5}, "Co": {"Vzz_1e21_V_per_m2": -9.49, "asymmetry": 0.01, "isotope": "59Co", "quadrupole_coupling_size_MHz": 96.3, "highest_NQR_line_MHz": 20.6}, "F1": {"Vzz_1e21_V_per_m2": -8.76, "asymmetry": 0.46}, "F2": {"Vzz_1e21_V_per_m2": -9.36, "asymmetry": 0.49}, "F3": {"Vzz_1e21_V_per_m2": 10.6, "asymmetry": 0.67}}}, "structure": {"cell": {"a": 6.662, "b": 6.774, "c": 6.531}, "sites": [["Ag", "2a", 0, 0, 0], ["Cu", "2d", 0, 0, 0.5], ["Co", "4l", 0, 0.5, 0.2595], ["F", "4i", 0, 0.3204, 0], ["F", "4j", 0, 0.3066, 0.5], ["F", "8o", 0.2002, 0, 0.2867]], "relaxed_in": "r²SCAN+U (U = 2.3 eV on Co)", "starting_structure": "a calculated one from the Alexandria database"}, "ground_state": {"method": "r²SCAN+U", "program": "dft", "energy_above_hull_meV_per_atom": 33, "magnetic_order": "ferrimagnetic"}, "notes_on_the_results": {"notes": ["By Löwdin's projections, Cu's d orbitals hold 9.04 electrons, and dxy + dx²−y² − (dxz + dyz)/2 − dz² is −0.44, with z along the axis of Vzz. These counts move charge from anions to cations, so they compare only between sites with like neighbours, and to about 0.03 electron. A positive imbalance makes Vzz more positive, but uneven p orbitals, which aren't counted, often outweigh it.", "At Ag, Co, F1, F2 and F3, a coarser mesh of k-points may change the gradient by up to a quarter, or by 0.04 × 10²¹ V/m² where it is small.", "The remaining notes are on the crystal's structure and ground state.", "The electrons with a U may settle in several states, and this is the lowest that a search found in this cell.", "The ground state's Fermi level lies about 0.3 eV below a gap of about 0.3 eV, with 1 hole between them for every 12 atoms.", "The crystal comes out as a metal with its U, which suits insulators: a U favours moments, and an order of charges or orbitals that would open a gap can be missed."]}, "run_times": {"this_property": ["r²SCAN+U single point with electric field gradients, 2 runs (12 atoms, spin-polarised): 51 s (640 k-points) and 83 s (1,280 k-points) on 16 vCPUs (AMD EPYC).", "r²SCAN+U single point (12 atoms, 640 k-points, spin-polarised): 48 s on 16 vCPUs (AMD EPYC).", "Together these used 49 vCPU-minutes."]}}